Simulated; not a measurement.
{"formula": "LaNiRuGe2", "space_group": "I-4m2", "property": "relaxed structure and formation energy", "method": {"name": "r²SCAN", "program": "dft", "known_error": "On alloys and other crystals with few anions or none in our tests, it missed measured formation enthalpies by 0.05 eV per atom and volumes by 1.5% on average. Its competing phases and elements may have used any of our builds. Put on one zero, their energies agreed within 0.13 meV per atom in nine of ten, but about one magnetic run in fifty ended in another state."}, "notes": ["A learned potential took the relaxation's first steps, and DFT finished it. No distortion of lower symmetry was looked for, except any that an order of spins or orbitals brings, so the crystal may be unstable against one.", "The hull is built from a list of measured and predicted phases of these elements, in the same method. Most of those were relaxed by a learned potential and then loosely by DFT, which in a few left the potential's cell as it was.", "In our tests the cohesive energies of 22 transition metals missed by 0.4 eV per atom on average, and a compound carries its elements' errors in proportion.", "The states at the Fermi level are averaged over about 0.1 eV.", "Our list of phases has no other structure of this formula, so none was compared."], "structure": {"cell": {"a": 4.101, "c": 10.762}, "sites": [["La", "2a", 0, 0, 0], ["Ni", "2c", 0, 0.5, 0.25], ["Ru", "2d", 0, 0.5, 0.75], ["Ge", "4e", 0, 0, 0.3686]], "relaxed_in": "r²SCAN", "before_relaxation": {"source": "a calculated one, made by putting other elements into a structure from the Materials Project or the Crystallography Open Database and relaxing it with the learned potential PET-OMat", "space_group": "I-4m2", "cell": {"a": 4.121, "c": 10.793}, "sites": [["La", "2a", 0, 0, 0], ["Ni", "2c", 0, 0.5, 0.25], ["Ru", "2d", 0, 0.5, 0.75], ["Ge", "4e", 0, 0, 0.3703]]}}, "values": {"formation_energy_eV_per_atom": -0.676, "energy_above_hull_meV_per_atom": 43, "cohesive_energy_eV_per_atom": 5.2, "band_gap_eV": 0.0, "states_at_fermi_level_per_eV_per_atom": 0.47, "unenhanced_sommerfeld_coefficient_mJ_per_K2_per_mol_of_atoms": 1.12, "density_g_per_cm3": 8.15, "volume_Å3_per_atom": 18.1, "magnetic_order": "none", "dimensions_of_bonding": 3, "is_polar": false, "nearest_neighbours_Å": {"Ni–Ge": 2.41, "Ru–Ge": 2.41, "La–Ge": 3.23}, "neighbours": {"La": "8 Ge at 3.23 Å, 4 Ni at 3.38 Å and 4 Ru at 3.38 Å", "Ni": "4 Ge at 2.41 Å, 4 Ru at 2.90 Å and 4 La at 3.38 Å", "Ru": "4 Ge at 2.41 Å, 4 Ni at 2.90 Å and 4 La at 3.38 Å", "Ge": "2 Ni at 2.41 Å, 2 Ru at 2.41 Å, 1 Ge at 2.83 Å and 4 La at 3.23 Å"}, "lowest_mixture_of_other_formulas": [{"formula": "LaNi2Ge2", "space_group": "I4/mmm", "share_of_atoms": 0.5, "formation_energy_eV_per_atom": -0.701, "structure_is_from": "the Materials Project"}, {"formula": "LaRu2Ge2", "space_group": "I4/mmm", "share_of_atoms": 0.5, "formation_energy_eV_per_atom": -0.738, "structure_is_from": "the Materials Project"}], "energy_above_that_mixture_meV_per_atom": 43}, "notes_on_the_results": {"notes": ["The formation energy is relative to double hcp La, ferromagnetic fcc Ni, hcp Ru and diamond Ge.", "No lower state came from starting with parallel or opposed spins."]}, "run_times": {"relaxation_and_ground_state": ["The learned potential PET-OMat, first guess at the structure, which DFT may not use (5 atoms): 5 s on 4 vCPUs (AMD EPYC).", "r²SCAN single point, 11 runs: from 6 s (5 atoms, 128 k-points, spin-polarised) to 94 s (10 atoms, 288 k-points, spin-polarised, light settings) on 4 vCPUs, summing to 4.0 min.", "r²SCAN relaxation, 2 runs (5 atoms): 28 s (972 k-points, 4 steps) and 33 s (400 k-points, 6 steps) on 4 vCPUs (Intel Xeon).", "r²SCAN single point with band energies (5 atoms, 512 k-points, bands at 210 k-points): 13 s on 4 vCPUs (AMD EPYC 9R45).", "Together these used 21 vCPU-minutes."]}}